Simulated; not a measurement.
{"formula": "YHfF7", "space_group": "P2_1", "property": "second-order optical susceptibility", "method": {"name": "r²SCAN perturbation theory to third order, for the electrons at low frequency with the ions held", "program": "The DFT code, with our own scripts for the figures over directions", "known_error": "In our tests on 17 crystals with gaps over 1.5 eV in r²SCAN, a main entry was typically 15% from the one measured with infrared light and at worst 3 times it, in NaNO₂, and small entries were far rougher."}, "notes": ["The response has local fields but no excitons, and keeps r²SCAN's own gap, which is about 7.6 eV on its k-mesh, though a mesh can miss the band edges.", "d is half of χ⁽²⁾, in Voigt's notation with x along a, y along b and z normal to both. Symmetry, and Kleinman's at low frequency, gives the entries that aren't listed, and all change sign in the inverted crystal.", "A powder's d is Kurtz and Perry's root mean square over orientations, which ignores phase matching. The largest d is a size, without its sign.", "Miller's ratio is the powder's d over the cube of the mean linear susceptibility.", "The values leave out spin–orbit coupling.", "The remaining notes are on the crystal's structure and ground state.", "The gap of a halide in r²SCAN is typically 25 to 35% too narrow, by our tests."], "structure": {"cell": {"a": 6.021, "b": 5.748, "c": 8.196, "beta": 103.04}, "sites": [["Y", "2a", 0.153, 0, 0.1872], ["Hf", "2a", 0.3154, 0.9922, 0.7256], ["F", "2a", 0.04, 0.2955, 0.0186], ["F", "2a", 0.0686, 0.2299, 0.7086], ["F", "2a", 0.0999, 0.7222, 0.7089], ["F", "2a", 0.2662, -0.0019, 0.4767], ["F", "2a", 0.3629, 0.9898, 0.9748], ["F", "2a", 0.4395, 0.2535, 0.2655], ["F", "2a", 0.4337, 0.729, 0.2546]], "relaxed_in": "r²SCAN", "starting_structure": "a calculated one from the Materials Project"}, "values": {"powder_d_pm_per_V": 0.03, "largest_d_with_pump_and_harmonic_polarised_alike_pm_per_V": 0.06, "light_polarised_for_that_d": "at θ = 49° from z and φ = 54° from x", "d_pm_per_V": {"d14": -0.03, "d23": -0.02, "d22": -0.02, "d16": 0.0}, "refractive_indices_for_light_polarised": {"at θ = 79° from z and φ = 0° from x": 1.475, "along b": 1.482, "at θ = 11° from z and φ = 180° from x": 1.486}, "miller_ratio_pm_per_V": 0.02}, "ground_state": {"method": "r²SCAN", "program": "dft", "energy_above_hull_meV_per_atom": 14, "magnetic_order": "none"}, "run_times": {"this_property": ["r²SCAN DFPT Raman tensors and χ⁽²⁾ with their ground state (18 atoms, 18 k-points, 48-point k-mesh for the density and further k-points of its own for the field's response): 67 s on 16 vCPUs (AMD EPYC)."]}}